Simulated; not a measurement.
{"formula": "CuOsO4", "space_group": "P2/c", "property": "relaxed structure and formation energy", "method": {"name": "r²SCAN", "program": "dft", "known_error": "On oxides and halides in our tests, it missed measured formation enthalpies by 0.07 eV per atom and volumes by 1% on average. Its competing phases and elements may have used any of our builds. Put on one zero, their energies agreed within 0.13 meV per atom in nine of ten, but about one magnetic run in fifty ended in another state."}, "notes": ["A learned potential took the relaxation's first steps, and DFT finished it. No distortion of lower symmetry was looked for, except any that an order of spins or orbitals brings, so the crystal may be unstable against one.", "The values with spin–orbit coupling rest on a further run, with no atom moved and the spins started along c. All the others leave it out.", "The hull is built from a list of measured and predicted phases of these elements, in the same method. Most of those were relaxed by a learned potential and then loosely by DFT, which in a few left the potential's cell as it was.", "In our tests the cohesive energies of 22 transition metals missed by 0.4 eV per atom on average, and a compound carries its elements' errors in proportion.", "The states at the Fermi level are averaged over about 0.1 eV.", "A label such as O1 counts that element's sites, in the structure's order.", "The formation energy is relative to fcc Cu, hcp Os and O₂ molecules.", "r²SCAN binds monovalent Cu in oxides too weakly against divalent Cu and the metal, by about 0.1 eV for each Cu atom in our test against measurement. So it makes Cu₂O unstable against CuO and Cu, though the real one is stable.", "Without a U, r²SCAN can turn an insulating oxide or halide with moments into a metal.", "The magnetic orders were compared without spin–orbit coupling, which is strong on Os, and can change which is lowest.", "r²SCAN can give a metal moments that are too large, or that the real one lacks, and can choose the wrong order."], "values": {"formation_energy_eV_per_atom": -0.965, "energy_above_hull_meV_per_atom": 16, "cohesive_energy_eV_per_atom": 4.86, "band_gap_eV": 0.0, "states_at_fermi_level_per_eV_per_atom": 0.31, "unenhanced_sommerfeld_coefficient_mJ_per_K2_per_mol_of_atoms": 0.74, "density_g_per_cm3": 8.4, "volume_Å3_per_atom": 10.47, "magnetic_order": "ferrimagnetic", "kind_of_order_is_decided_in_this_method": true, "net_moment_μB_per_formula_unit": 0.96, "formation_energy_with_spin_orbit_eV_per_atom": -0.969, "band_gap_with_spin_orbit_eV": 0.0, "states_at_fermi_level_with_spin_orbit_per_eV_per_atom": 0.43, "dimensions_of_bonding": 3, "is_polar": false, "nearest_neighbours_Å": {"Os–O": 1.8, "Cu–O": 2.0}, "neighbours": {"Cu": "6 O (2 at 2.00, 2 at 2.03 and 2 at 2.11 Å) [CuO₆ octahedron, angles 79 to 103°]", "Os": "6 O (2 at 1.80, 2 at 1.93 and 2 at 2.03 Å) [OsO₆ octahedron, uneven bonds, angles 77 to 100°]", "O1": "1 Os at 1.80 Å and 2 Cu at 2.00 and 2.11 Å", "O2": "2 Os at 1.93 and 2.03 Å and 1 Cu at 2.03 Å"}, "shortest_distances_of_other_pairs_Å": {"Cu–Cu": 3.08, "Os–Os": 3.1, "Cu–Os": 3.42}, "lowest_mixture_of_other_formulas": [{"formula": "CuOs2O6", "space_group": "P4_2/mnm", "share_of_atoms": 0.5, "formation_energy_eV_per_atom": -1.051, "structure_is_by_analogy": true}, {"formula": "OsO4", "space_group": "C2/c", "share_of_atoms": 0.278, "formation_energy_eV_per_atom": -1.023, "structure_is_from": "the Materials Project"}, {"formula": "CuO", "space_group": "C2/c", "share_of_atoms": 0.222, "formation_energy_eV_per_atom": -0.771, "structure_is_from": "the Materials Project"}], "energy_above_that_mixture_meV_per_atom": 16}, "structure": {"cell": {"a": 4.534, "b": 5.586, "c": 4.966, "beta": 92.43}, "sites": [["Cu", "2e", 0, 0.1637, 0.25], ["Os", "2f", 0.5, 0.6666, 0.25], ["O", "4g", 0.2374, 0.1269, 0.5967], ["O", "4g", 0.2797, 0.3906, 0.0672]], "relaxed_in": "r²SCAN", "before_relaxation": {"source": "a calculated one, made by putting other elements into a structure from the Materials Project or the Crystallography Open Database and relaxing it with the learned potential PET-OMat", "space_group": "P2/c", "cell": {"a": 4.61, "b": 5.655, "c": 5.023, "beta": 92.77}, "sites": [["Cu", "2e", 0, 0.165, 0.25], ["Os", "2f", 0.5, 0.6673, 0.25], ["O", "4g", 0.2332, 0.1292, 0.5996], ["O", "4g", 0.2822, 0.3927, 0.0638]]}}, "notes_on_the_results": {"notes": ["Through its 6 O, Cu shares edges with 2 Cu, and corners with 8 Os. Through its 6 O, Os shares edges with 2 Os, and corners with 8 Cu.", "Another structure of this formula, one from Alexandria in space group P2_1/c, lies 4 meV per atom above the crystal, which counts as a tie, and has nearly the same volume."]}, "run_times": {"relaxation_and_ground_state": ["r²SCAN single point, 2 runs (12 atoms): 12 s (224 k-points, light settings) and 22 s (72 k-points, spin-polarised) on 4 vCPUs (Intel Xeon).", "r²SCAN single point, 32 runs: from 6 s (12 atoms, 240 k-points, spin-polarised, light settings) to 53 s (24 atoms, 336 k-points, spin-polarised) on 16 vCPUs (Intel Xeon), summing to 10 min.", "r²SCAN relaxation, 6 runs: from 19 s (12 atoms, 300 k-points, spin-polarised, 7 steps) to 3.3 min (24 atoms, 150 k-points, spin-polarised, 11 steps) on 16 vCPUs (Intel Xeon), summing to 10 min.", "r²SCAN single point (12 atoms, 224 k-points, spin-polarised, light settings): 26 s on 16 vCPUs (Intel Xeon).", "r²SCAN single point with band energies, 3 runs (12 atoms, 672 k-points, spin-polarised): from 32 s (bands at 11 k-points) to 75 s (bands at 493 k-points) on 16 vCPUs (Intel Xeon), summing to 2.5 min.", "r²SCAN single point with density of states (12 atoms, 160 k-points, 1,280-point k-mesh for the density of states, spin-polarised): 20 s on 16 vCPUs (Intel Xeon).", "r²SCAN+SOC single point with density of states (12 atoms, 160 k-points, 1,280-point k-mesh for the density of states): 63 s on 16 vCPUs (Intel Xeon).", "Together these used 6.7 vCPU-hours."]}}